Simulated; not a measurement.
{"material": "amorphous C₄₆N₃₀Si₂₄ at 2.791 g/cm³", "nominal_atomic_percent": {"C": 46.0, "N": 30.0, "Si": 24.0}, "how_its_cells_were_made": "Learned potentials (NEPs) cooled 6 melts of about 100 atoms (starting temperature 4300 to 5000 K) at 9.4 to 38 K/ps, at the stated density. Of several coolings of each, the amorphous one of lowest energy was annealed by the learned potential PET-MAD. The amorphous ones were 5 from NEP89. VASP, in r²SCAN+rVV10 without spin, then relaxed each glass's atoms at 0 K. Springs hindered gas molecules from forming while it was hot. The density is an input. So fast a quench leaves far more dangling bonds than a real film has, and the composition may really crystallise or unmix.", "remarks": ["Some of these results are doubtful; see the notes after them."], "cell": "Number 5 of 5. One cell's values scatter about the glass's.", "atoms_in_the_cell": {"C": 46, "N": 30, "Si": 24}, "structure": {"method": "A learned potential's quench, last relaxed in r²SCAN+rVV10 by our DFT code.", "cubic_cell_side_angstrom": 9.932, "positions_angstrom": {"C": [[2.39, 5.06, 6.07], [9.08, 5.66, 7.47], [0.82, 9.57, 0.47], [1.07, 7.25, 9.43], [1.34, 0.09, 9.11], [3.52, 8.91, 6.36], [5.04, 2.68, 3.7], [1.67, 5.81, 7.01], [3.58, 1.63, 5.86], [7.58, 0.6, 9.64], [1.01, 1.33, 8.6], [0.86, 5.72, 9.38], [6.76, 0.13, 0.88], [2.23, 7.04, 7.26], [1.75, 1.87, 7.52], [8.78, 0.1, 2.1], [8.37, 8.52, 1.89], [3.04, 7.6, 6.22], [2.77, 1.13, 6.91], [5.41, 1.42, 4.16], [1.86, 7.79, 8.39], [4.15, 3.56, 4.48], [7.81, 7.88, 3.17], [4.58, 0.85, 5.22], [2.05, 9.17, 8.28], [9.51, 0.37, 0.87], [8.88, 1.08, 9.78], [3.4, 2.96, 5.53], [6.91, 7.46, 0.34], [3.14, 7.03, 4.95], [2.4, 3.69, 6.2], [4.57, 9.41, 5.55], [0.54, 8.07, 0.48], [8.87, 6.36, 1.04], [1.47, 3.14, 7.09], [9.23, 3.09, 8.31], [9.69, 5.19, 0.55], [6.56, 0.57, 3.59], [0.4, 3.85, 7.7], [0.54, 5.32, 7.91], [9.67, 1.84, 8.88], [2.8, 9.72, 7.21], [7.29, 8.63, 0.89], [9.38, 7.61, 1.26], [7.34, 0.84, 2.16], [3.22, 5.6, 5.04]], "N": [[5.38, 7.63, 2.6], [8.26, 8.68, 5.72], [6.84, 6.2, 6.16], [4.37, 3.66, 9.76], [7.06, 3.24, 0.22], [2.74, 3.64, 2.07], [8.24, 3.43, 2.85], [3.81, 6.13, 1.12], [6.29, 8.62, 7.78], [0.65, 3.69, 4.03], [5.43, 3.04, 2.38], [8.19, 3.73, 5.59], [7.34, 1.18, 6.69], [2.9, 8.72, 2.34], [0.66, 8.71, 4.01], [2.09, 5.07, 9.72], [7.47, 6.25, 0.89], [1.4, 1.3, 2.72], [1.63, 6.3, 2.85], [4.44, 8.61, 0.01], [5.06, 6.08, 8.48], [3.7, 1.16, 1.1], [9.4, 6.13, 4.59], [0.48, 4.55, 1.68], [9.24, 1.29, 4.67], [5.31, 1.24, 8.74], [8.02, 5.42, 8.32], [3.99, 4.87, 4.21], [6.22, 3.63, 7.55], [5.6, 8.56, 5.18]], "Si": [[6.65, 6.31, 2.7], [6.21, 8.7, 3.57], [1.25, 3.04, 2.55], [5.7, 2.93, 9.04], [7.86, 0.42, 5.21], [4.1, 7.74, 1.52], [4.92, 0.31, 0.24], [6.37, 5.35, 7.6], [5.57, 7.65, 9.04], [4.04, 2.89, 1.36], [2.14, 7.78, 3.57], [6.77, 7.93, 6.26], [0.15, 0.37, 3.49], [3.83, 5.3, 9.54], [8.35, 4.22, 9.59], [9.11, 7.84, 4.42], [2.3, 5.28, 1.58], [0.34, 5.28, 3.35], [2.34, 0.27, 1.69], [6.64, 0.36, 8.03], [7.09, 2.74, 1.92], [9.0, 3.0, 4.24], [7.69, 2.87, 6.96], [8.4, 5.43, 5.77]]}}, "density": {"method": "It's an input.", "g_per_cm3": 2.79}, "pressure": {"method": "The static pressure at that density, in r²SCAN+rVV10 by our DFT code.", "known_error": "It was within 1.5 GPa of VASP's in 19 films. It depends on the quench, and isn't a prediction of a deposited film's stress.", "gpa": 2.9}, "thermal_conductivity": {"method": "Calculated by the harmonic theory of Allen and Feldman, in r²SCAN+rVV10 without spin, by our plane-wave PAW DFT code. That relaxed the cell's atoms again at its volume, to 0.003 eV/Å, and found its force constants by perturbation theory, at 500 eV and the k-point (¼, ¼, ¼). They were interpolated to 4×4×4 wavevectors. The long-ranged forces of the Born charges are left out in this cell, where the filled and empty levels at that k-point, which may be a defect's, lie within 0.5 eV, and the levels there are smeared by 0.05 eV. A mode's diffusivity sums its couplings to the others by the heat flux, and we gave that sum's delta function a Gaussian's standard deviation of 2.3 meV, which is four spacings of the lower half of the modes. The modes have Bose–Einstein statistics, and the structure is frozen at every temperature. Anharmonicity, the long free paths of sound waves, any electrons' heat and a film's interfaces are left out.", "known_error": "It failed its check, and can read far too low. For 17 films of silicon nitride, silicon and carbon at room temperature, it gave a median 0.7 of the measured value, and 0.4 to 1.0 for eight in ten. It told them apart no better than one constant does. Hydrogenated silicon came out at a third of the measured value, and a bulk diamond-like carbon at under a tenth. Three carbon films read 0.8 to 1.5 at room temperature, and 0.4 to 0.9 at 100 K.", "cautions": ["Some of these results are doubtful; see the notes after them."], "at_300_k_w_per_m_k": 1.64, "along_x_y_and_z_at_300_k_w_per_m_k": [1.44, 2.08, 1.42], "by_temperature_w_per_m_k": {"100 K": 0.509, "150 K": 0.877, "200 K": 1.19, "250 K": 1.44, "300 K": 1.64, "400 K": 1.92, "500 K": 2.1, "600 K": 2.22}, "notes_on_the_results": {"cautions": ["In this cell, halving or doubling the Gaussian changes the value at 100 K by 18%."]}}, "notes_on_the_results": {"remarks": ["1 of the 6 melts ended with crystallites or stacked layers, and is left out."]}, "run_times": ["r²SCAN+rVV10 relaxation, perturbation theory and Allen–Feldman sums in our DFT code (100 atoms): 446 s on 16 vCPUs (AMD EPYC)."]}